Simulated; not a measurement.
{"series": "Knocking atoms off bare amorphous HfO₂, then modified (added HBr: 3 in the cell, or 2.5 per nm²), along the normal", "what_changes": "the kicked atoms", "about": "These values are gathered from the members' own records, and the series may have further members that aren't given here. A pair of members is compared in the methods that have both. The methods disagree on it if two put it in opposite orders, each by more than any stated margin, and it's otherwise too close to tell if one is within that margin. Signs are counted likewise. A percentage is null where the mean size is within the margin. Agreement between methods doesn't show that they're right.", "quantities": [{"quantity": "the least kick that takes it off, in eV", "methods_and_checks": ["Molecular dynamics in r²SCAN in VASP, on few k-points, with each threshold found to within 3%. Where surfaces are compared, each has one site, chosen for its few bonds to the host, and beside a foreign atom if any is. It needn't be the easiest site. A group's atoms all get the same velocity, and the threshold for a recoil of just one of them could be quite different. A sample was searched again in other functionals. Three thresholds in r²SCAN were checked against electron-beam damage. A threshold's largest part is the energy to free an atom, which was checked by 24 elements' cohesive energies, without zero-point or spin–orbit terms. In r²SCAN those are a mean of 0.36 eV (6%) off, and the differences between elements 0.51 eV (25%), of which 94% have the right sign. The three thresholds meet the marks that were set beforehand, and those differences miss theirs, of 20%. Neither check has a surface of this sort, so it's unchecked."], "members": [{"member": "Hf from atom 63, with 7 bonds to Br and O", "note": "HfBrO(OH) leaves. Its own record lists doubts.", "r²SCAN": 17.9}, {"member": "HfBr from atom 63, with 7 bonds to Br, Hf and O", "note": "HfBrO(OH) leaves. Its own record lists doubts.", "r²SCAN": 17.9}]}, {"quantity": "the frozen removal energy, in eV", "methods_and_checks": ["In VASP, on few k-points. The energy to take the kicked atoms far away with every atom frozen, theirs and the slab's, as single points on the r²SCAN structure. The slab and the free atoms are each neutral, and each the lowest that a few starting spins led to. The other methods start from r²SCAN's electronic states, and only rVV10 has long-range dispersion. Nothing relaxes, so it's more than a desorption energy. It can't be measured."], "members": [{"member": "Hf from atom 63, with 7 bonds to Br and O", "note": "Its own record lists doubts.", "r²SCAN": 23.22, "r²SCAN+rVV10": 23.54, "PBEsol": 23.21, "RPBE": 20.84, "HSE06": 23.45}, {"member": "HfBr from atom 63, with 7 bonds to Br, Hf and O", "note": "Its own record lists doubts.", "r²SCAN": 21.22, "r²SCAN+rVV10": 21.67, "PBEsol": 21.25, "RPBE": 18.67, "HSE06": 21.18}], "agreement": {"margin": 0.1, "all methods": {"on_each_member's_sign": {"agree": 2, "disagree": 0}, "on_each_pair's_order": {"agree": 1, "disagree": 0}}, "r²SCAN+rVV10 against r²SCAN": {"on_each_member's_sign": {"agree": 2, "disagree": 0}, "on_each_pair's_order": {"agree": 1, "disagree": 0}, "mean_difference": 0.385, "mean_absolute_difference_as_percent_of_the_mean_size": 1.7, "mean_absolute_difference_in_changes_between_members_as_percent_of_their_mean_size": 6.5}, "PBEsol against r²SCAN": {"on_each_member's_sign": {"agree": 2, "disagree": 0}, "on_each_pair's_order": {"agree": 1, "disagree": 0}, "mean_difference": 0.01, "mean_absolute_difference_as_percent_of_the_mean_size": 0.1, "mean_absolute_difference_in_changes_between_members_as_percent_of_their_mean_size": 2.0}, "RPBE against r²SCAN": {"on_each_member's_sign": {"agree": 2, "disagree": 0}, "on_each_pair's_order": {"agree": 1, "disagree": 0}, "mean_difference": -2.46, "mean_absolute_difference_as_percent_of_the_mean_size": 11.1, "mean_absolute_difference_in_changes_between_members_as_percent_of_their_mean_size": 8.5}, "HSE06 against r²SCAN": {"on_each_member's_sign": {"agree": 2, "disagree": 0}, "on_each_pair's_order": {"agree": 1, "disagree": 0}, "mean_difference": 0.095, "mean_absolute_difference_as_percent_of_the_mean_size": 0.6, "mean_absolute_difference_in_changes_between_members_as_percent_of_their_mean_size": 13.5}}}]}